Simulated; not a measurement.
{"formula": "BaMoO4", "space_group": "I4_1/a", "property": "shifts of the vibrations at Γ with pressure", "method": {"name": "harmonic modes at Γ, from force constants by perturbation theory in r²SCAN, in cells with 2% less and more volume, with the shape and atoms relaxed", "program": "The DFT code, with our own scripts for the modes and their slopes", "known_error": "In our tests on 14 insulators without moments, half of 62 measured slopes, all under 10 cm⁻¹ per GPa, were met within 0.4, and nine in ten within 1.1."}, "notes": ["A Grüneisen parameter is −d ln ν/d ln V, and a slope is that times the frequency over the bulk modulus, both at zero pressure and 0 K.", "In our tests, two codes' Grüneisen parameters differed by up to 0.15 for lines above 170 cm⁻¹, and mostly by up to 0.4 for those from 90 to 150, and none under 90 was compared. For a line near 90 cm⁻¹ that pressure softens fast, they were −5.9 and −4.4.", "Polar modes are taken at their transverse frequencies.", "The remaining notes are on the crystal's structure and ground state.", "In a wide-gap oxide of Ti, V, Nb, Ta, Mo or W, the gap in r²SCAN is typically 0 to 15% below the measured edge of absorption, by our tests."], "caution": "The crystal's structure or ground state is in some doubt; see the notes after the results.", "values": {"highest_mode_slope_cm-1_per_GPa": 3.8, "highest_mode_gruneisen_parameter": 0.26, "least_gruneisen_parameter_of_modes_from_50_cm-1": -0.38, "modes": [{"frequency_cm-1": 77, "symmetry": "Bg", "allowed_in": "Raman", "gruneisen_parameter": -0.1, "slope_cm-1_per_GPa": -0.2, "kinetic_energy_and_motion": "Mo 53%, Ba 25%, O 22%; shifts MoO₄ groups"}, {"frequency_cm-1": 149, "symmetry": "Ag", "allowed_in": "Raman", "gruneisen_parameter": 1.5, "slope_cm-1_per_GPa": 3.5, "kinetic_energy_and_motion": "O 100%; turns MoO₄ groups"}, {"frequency_cm-1": 282, "symmetry": "Au", "allowed_in": "infrared", "gruneisen_parameter": -0.38, "slope_cm-1_per_GPa": -1.7, "kinetic_energy_and_motion": "O 86%; bends MoO₄ groups"}, {"frequency_cm-1": 321, "symmetry": "Ag", "allowed_in": "Raman", "gruneisen_parameter": 0.59, "slope_cm-1_per_GPa": 3.0, "kinetic_energy_and_motion": "O 100%; bends MoO₄ groups"}, {"frequency_cm-1": 324, "symmetry": "Bg", "allowed_in": "Raman", "gruneisen_parameter": 0.6, "slope_cm-1_per_GPa": 3.1, "kinetic_energy_and_motion": "O 100%; bends MoO₄ groups"}, {"frequency_cm-1": 348, "symmetry": "Bg", "allowed_in": "Raman", "gruneisen_parameter": 0.31, "slope_cm-1_per_GPa": 1.7, "kinetic_energy_and_motion": "O 92%; bends MoO₄ groups"}, {"frequency_cm-1": 359, "symmetry": "Eg", "allowed_in": "Raman", "gruneisen_parameter": 0.41, "slope_cm-1_per_GPa": 2.3, "kinetic_energy_and_motion": "O 88%; bends MoO₄ groups"}, {"frequency_cm-1": 799, "symmetry": "Eg", "allowed_in": "Raman", "gruneisen_parameter": 0.31, "slope_cm-1_per_GPa": 4.0, "kinetic_energy_and_motion": "O 78%, Mo 22%; stretches Mo–O antisymmetrically"}, {"frequency_cm-1": 842, "symmetry": "Bg", "allowed_in": "Raman", "gruneisen_parameter": 0.23, "slope_cm-1_per_GPa": 3.1, "kinetic_energy_and_motion": "O 78%, Mo 22%; stretches Mo–O antisymmetrically"}, {"frequency_cm-1": 908, "symmetry": "Ag", "allowed_in": "Raman", "gruneisen_parameter": 0.26, "slope_cm-1_per_GPa": 3.8, "kinetic_energy_and_motion": "O 100%; stretches Mo–O symmetrically"}], "other_modes_as_cm-1_and_gruneisen_parameter": [[80, 0.6], [99, 0.0], [110, 2.9], [126, 2.9], [134, 2.9], [143, 2.9], [194, 2.27], [202, 0.34], [318, 0.24], [371, 0.73], [374, 0.93], [803, 0.25], [814, 0.28], [906, 0.28]], "bulk_modulus_GPa": 63, "percent_change_of_axes_for_1_percent_of_volume": {"a": 0.29, "c": 0.43}}, "measured": ["The measured highest Raman-active phonon that isn't an LO mode is 892 cm⁻¹, by Raman scattering, on a single crystal (Frank et al., Crystals, 2019).", "A measured frequency includes anharmonicity, which a harmonic one leaves out, and a mode that the measurement doesn't see can lie higher.", "Measured: bulk modulus 56 GPa (scheelite, high-pressure synchrotron powder X-ray diffraction)."], "structure": {"origin_choice": 2, "cell": {"a": 5.615, "c": 12.761}, "sites": [["Ba", "4a", 0, 0.25, 0.125], ["Mo", "4b", 0, 0.25, 0.625], ["O", "16f", 0.1209, 0.0177, 0.7025]], "relaxed_in": "r²SCAN", "starting_structure": "a measured one from the Crystallography Open Database"}, "ground_state": {"method": "r²SCAN", "program": "dft", "energy_above_hull_meV_per_atom": 0, "magnetic_order": "none"}, "notes_on_the_results": {"notes": ["This crystal's measured slopes, matched by symmetry and frequency, are from Panchal et al. (arXiv:cond-mat/0505443). A measured slope is often that of a straight line over several GPa, which can differ much from the slope at zero pressure, and from one experiment to another.", "A separate calculation of its harmonic spectrum, by frozen waves, found no imaginary mode at its own wavevectors.", "The remaining notes are on the crystal's structure and ground state.", "Learned potentials relaxed some other structures of this formula and put them higher, and DFT didn't calculate them, so one may still be lower."]}, "run_times": {"this_property": ["r²SCAN relaxation in a fixed cell, 5 runs (12 atoms, 200 k-points): from 5 s (1 step) to 22 s (4 steps) on 16 vCPUs (Intel Xeon), summing to 62 s.", "r²SCAN DFPT Γ-point phonons with their ground state, 3 runs (12 atoms, 4×4×4 k-mesh): 53 s to 2.2 min each on 16 vCPUs, summing to 4.0 min.", "Together these used 80 vCPU-minutes."]}}